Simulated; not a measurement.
{"formula": "Ag2HgSiSe3S", "space_group": "Cm", "property": "phonon spectrum", "method": {"name": "harmonic phonons by finite displacements in r²SCAN+rVV10", "program": "The DFT code for the forces and phonopy 4.13 for the interpolation, with our own scripts for the force constants and sums", "known_error": "In our tests of r²SCAN on insulators without moments, the highest optical frequency at Γ, without any longitudinal shift, was typically 1.3% from the measured one (91 crystals) and the entropy at 298 K 1.2% (62), with nine in ten within about 6 and 4%, but one soft polar mode was 30% too low."}, "notes": ["The force constants are from frozen waves at 6 distinct wavevectors, on a superlattice that is at least 11 Å across. One further wave was calculated apart, and the interpolation doesn't use it.", "The LO–TO splitting is from Born charges and ε∞ found by perturbation theory with r²SCAN.", "The optical frequencies at Γ are without the shift of the longitudinal modes.", "The sums over the modes are given whether or not the crystal survives to each temperature, and leave out anharmonicity and thermal expansion.", "An instability between the calculated wavevectors could be missed, as could a weak one to a uniform strain.", "The Debye temperature is that of a Debye spectrum with the same mean frequency, and can lie far from the usual one, which rests on the sound waves.", "Wavevectors q are in the reciprocal axes of the conventional cell.", "The values leave out spin–orbit coupling.", "The remaining notes are on the crystal's structure and ground state.", "r²SCAN+rVV10 puts Cu's and Ag's filled d levels too high, so such a compound's gap is typically 0.6 to 1.1 eV too narrow, and can close."], "caution": "Some of these results are doubtful; see the notes after them.", "structure": {"cell": {"a": 8.233, "b": 8.092, "c": 7.083, "beta": 124.71}, "sites": [["Ag", "4b", 0, 0.2216, 0], ["Hg", "2a", 0.5828, 0, 0.5001], ["Si", "2a", 1.0372, 0, 0.4786], ["Se", "2a", 0.6978, 0, 0.2221], ["Se", "4b", 0.1248, 0.2211, 0.7218], ["S", "2a", 0.1646, 0, 0.2918]], "relaxed_in": "r²SCAN+rVV10", "starting_structure": "a calculated one from the Open Quantum Materials Database"}, "values": {"has_imaginary_modes": null, "highest_frequency_cm-1": 530, "optical_frequencies_at_gamma_cm-1": [13, 30, 41, 45, 56, 63, 109, 110, 122, 148, 163, 168, 168, 178, 191, 239, 248, 267, 373, 384, 509], "highest_longitudinal_frequency_at_gamma_cm-1": 530, "frequencies_at_zone_boundary_cm-1": {"q = (1/2, 1/2, 0)": [5, 20, 25, 32, 39, 52, 56, 65, 75, 120, 122, 126, 145, 156, 161, 171, 172, 195, 240, 248, 265, 381, 395, 513], "q = (0, 0, 1/2)": [6, 20, 26, 27, 34, 37, 58, 59, 83, 112, 124, 127, 150, 161, 162, 165, 179, 186, 242, 246, 265, 378, 394, 517], "q = (1/2, 1/2, 1/2)": [6, 24, 32, 34, 39, 46, 56, 63, 82, 119, 123, 126, 142, 152, 162, 169, 180, 193, 240, 248, 265, 381, 385, 517], "q = (1, 0, 1/2)": [19, 26, 28, 31, 34, 45, 50, 57, 80, 120, 127, 133, 140, 153, 156, 169, 170, 195, 239, 247, 269, 388, 395, 520], "q = (1, 0, 0)": [19, 26, 28, 30, 34, 42, 50, 66, 72, 122, 125, 132, 138, 159, 159, 164, 172, 194, 241, 247, 268, 379, 399, 525]}, "dispersion_cm-1": {"(ζ, 0, 0)": {"ζ = 0": [0, 0, 0, 13, 33, 41, 46, 56, 63, 109, 120, 125, 148, 163, 168, 168, 178, 192, 241, 248, 267, 373, 400, 513], "ζ = 1/4*": [12, 16, 16, 33, 36, 37, 50, 59, 64, 112, 116, 127, 148, 162, 166, 167, 176, 192, 242, 248, 268, 376, 400, 513], "ζ = 1/2*": [12, 19, 25, 32, 33, 48, 54, 65, 72, 116, 120, 126, 147, 162, 163, 166, 170, 193, 243, 247, 269, 381, 400, 516], "ζ = 3/4*": [15, 23, 26, 31, 34, 48, 52, 66, 72, 123, 123, 129, 141, 160, 161, 166, 169, 194, 242, 247, 269, 381, 399, 522], "ζ = 1": [19, 26, 28, 30, 34, 42, 50, 66, 72, 122, 125, 132, 138, 159, 159, 164, 172, 194, 241, 247, 268, 379, 399, 525]}, "(0, ζ, 0)": {"ζ = 0": [0, 0, 0, 15, 31, 44, 45, 56, 63, 110, 122, 123, 148, 163, 168, 172, 178, 191, 239, 250, 267, 384, 393, 509], "ζ = 1/4*": [12, 16, 19, 24, 35, 45, 49, 54, 67, 109, 118, 126, 147, 162, 164, 170, 180, 194, 239, 250, 265, 382, 392, 510], "ζ = 1/2*": [13, 24, 28, 29, 37, 47, 52, 65, 71, 108, 118, 128, 146, 156, 161, 170, 178, 197, 239, 249, 264, 382, 389, 514], "ζ = 3/4*": [18, 26, 30, 32, 37, 44, 51, 67, 71, 115, 123, 131, 142, 156, 159, 168, 174, 196, 240, 248, 266, 382, 393, 521], "ζ = 1": [19, 26, 28, 30, 34, 42, 50, 66, 72, 122, 125, 132, 138, 159, 159, 164, 172, 194, 241, 247, 268, 379, 399, 525]}, "(0, 0, ζ)": {"ζ = 0": [0, 0, 0, 13, 31, 41, 46, 57, 63, 109, 110, 128, 148, 163, 168, 168, 178, 192, 241, 248, 267, 373, 391, 516], "ζ = 1/8*": [10, 10, 15, 20, 33, 39, 48, 58, 62, 111, 111, 126, 148, 163, 168, 168, 178, 191, 241, 248, 267, 373, 391, 516], "ζ = 1/4*": [15, 18, 19, 27, 34, 37, 55, 61, 62, 114, 117, 124, 149, 163, 167, 167, 178, 189, 241, 247, 266, 375, 392, 516], "ζ = 3/8*": [13, 19, 23, 28, 33, 37, 58, 59, 76, 113, 123, 123, 150, 161, 163, 166, 179, 187, 242, 246, 266, 377, 393, 516], "ζ = 1/2": [6, 20, 26, 27, 34, 37, 58, 59, 83, 112, 124, 127, 150, 161, 162, 165, 179, 186, 242, 246, 265, 378, 394, 517]}}, "density_of_states": {"bin_width_cm-1": 40, "percent_of_modes": [21, 16, 6, 16, 17, 2, 11, 0, 0, 8, 0, 0, 3, 1]}, "mean_frequency_cm-1": 157, "mean_frequency_by_element_cm-1": {"Ag": 71, "Hg": 55, "Si": 356, "Se": 150, "S": 254}, "debye_temperature_of_the_mean_frequency_K": 302, "widest_gap_cm-1": 108, "branch_groups": [{"branches": 9, "range_cm-1": [0, 84], "kinetic_energy_percent": {"Ag": 51, "Hg": 28, "Se": 17}}, {"branches": 9, "range_cm-1": [108, 197], "kinetic_energy_percent": {"Se": 73, "Ag": 13}}, {"branches": 2, "range_cm-1": [239, 250], "kinetic_energy_percent": {"S": 75, "Se": 15}}, {"branches": 1, "range_cm-1": [263, 269], "kinetic_energy_percent": {"S": 52, "Se": 30, "Si": 13}}, {"branches": 2, "range_cm-1": [373, 401], "kinetic_energy_percent": {"Si": 83, "Se": 16}}, {"branches": 1, "range_cm-1": [509, 530], "kinetic_energy_percent": {"Si": 63, "S": 36}}], "zero_point_energy_meV_per_atom": 29.3, "vibrational_free_energy_meV_per_atom": {"50 K": 27, "100 K": 19, "200 K": -10, "298 K": -49, "600 K": -212, "1000 K": -487}, "vibrational_entropy_J_per_K_mol_atoms": {"50 K": 10.7, "100 K": 20.3, "200 K": 33.7, "298 K": 42.7, "600 K": 59.5, "1000 K": 72.1}, "isochoric_heat_capacity_J_per_K_mol_atoms": {"50 K": 10.8, "100 K": 16.9, "200 K": 21.6, "298 K": 23.2, "600 K": 24.5, "1000 K": 24.8}, "isochoric_specific_heat_at_298_K_J_per_g_K": 0.26, "mean_on_site_force_constant_N_per_m": {"Ag": 53, "Hg": 63, "Si": 239, "Se": 130, "S": 148}, "rms_displacement_along_one_axis_at_298_K_Å": null, "rms_displacement_along_one_axis_at_0_K_Å": null, "rms_displacement_by_axis_at_298_K_Å": null}, "ground_state": {"method": "r²SCAN+rVV10", "program": "dft", "energy_above_hull_meV_per_atom": 42, "magnetic_order": "none"}, "notes_on_the_results": {"notes": ["No mode is imaginary at the wavevectors that were calculated. Between them the interpolation dips to 7i cm⁻¹ in a few modes, which is probably its own error. Calculated directly at q = (0, 1/2, 1/2), where it gave 6i, the lowest mode is 4 cm⁻¹. At its other dips, calculated directly, the lowest mode is 9 cm⁻¹ at q = (1/6, 1/2, −1/3).", "The mode of 5 cm⁻¹ at q = (1/2, 1/2, 0) is within the calculation's noise of zero, and so might be imaginary.", "The zone's boundary is listed only where a wave doubles the cell. The softest mode there has 71% of its kinetic energy on Ag and 20% on Se. Ag moves furthest.", "The displacements are unsettled and may be far off, and the sums at 50 to 200 K are less sure than the rest, since they rest on the longest waves, which the interpolation makes too soft.", "The dispersion's lines are in the reciprocal axes of the conventional cell, and run from Γ up to the wave that doubles the primitive cell. A point with * is interpolated, which is least sure for the lowest branches, and can make a real mode imaginary. At ζ = 0 the longitudinal modes have their shift for that direction. Here the interpolation may well make the lowest modes too soft.", "The remaining notes are on the crystal's structure and ground state.", "The crystal's relaxation moved far from the starting structure."]}, "run_times": {"this_property": ["r²SCAN+rVV10 single point, 159 runs: from 16 s (8 atoms, 288 k-points) to 3.5 min (48 atoms, 54 k-points) on 16 vCPUs (AMD EPYC), summing to 2.7 h.", "r²SCAN DFPT permittivity and Born charges with their ground state (8 atoms, 200 k-points, further k-points of its own for the field's response): 2.5 min on 16 vCPUs (Intel Xeon).", "phonopy, phonon spectrum and thermal properties from given force constants (8 atoms): 2 s on 4 vCPUs (Intel Xeon).", "phonopy, phonon density of states from given force constants (8 atoms): 2 s on 4 vCPUs (AMD EPYC).", "phonopy, phonon dispersion from given force constants (8 atoms): 2 s on 4 vCPUs (AMD EPYC).", "Together these used 43 vCPU-hours."]}}